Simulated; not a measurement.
{"formula": "Cs2Ac2PaSe6", "space_group": "C2/m", "property": "effective masses", "method": {"name": "r²SCAN+rVV10 without spin–orbit coupling or phonons, as the bare bands' conductivity masses, averaged over each edge's carriers at 300 K", "program": "The DFT code and BoltzTraP2 26.3.1"}, "notes": ["A carrier's mass is the harmonic mean over directions.", "The distance to the next band is the least at one k-point, among the states within 0.1 eV of the edge.", "A density-of-states mass is that of one band with both spins which would hold as many carriers.", "The moments are held in their order, which a real crystal may have lost at 300 K. Another order, even of nearly the same energy, can halve or double a heavy mass.", "Values are capped at 50 mₑ. A heavier mass is only rough, and the interpolation's noise can make it far too light.", "In reality an actinide's 5f bands are much changed by spin–orbit coupling and by correlation, which are left out, so the figures for any edge that is made of them are only a rough guide.", "Coordinates of k are in the reciprocal axes of the conventional cell.", "The remaining notes are on the crystal's structure and ground state.", "Few compounds of Pa have been made, so a missing competing phase is likelier than usual.", "A partly filled 5f shell has several states in r²SCAN, and a calculation can end in one that is up to 0.1 eV per atom above the lowest, with another gap and another ranking of the magnetic orders.", "r²SCAN puts the filled 5f levels of protactinium too high and the empty ones too low, so the real gap may be much wider than r²SCAN's.", "With spin–orbit coupling a gap in r²SCAN+rVV10 is usually too narrow, so it needn't be nearer the real one than the gap without.", "r²SCAN+rVV10 can choose the wrong magnetic order, or give one to a crystal that really has none."], "caution": "Some of these results are doubtful; see the notes after them.", "values": {"electron_mass_mₑ": 4.0, "electron_masses_by_direction_mₑ": {"at 5° from the normal to the ab plane": 13, "across that direction": 3.0}, "electron_density_of_states_mass_mₑ": 5.0, "effective_density_of_conduction_states_at_300_K_per_cm3": 2.8e+20, "conduction_bottom_at": "zone-boundary point k = (0.5, 0.5, −0.5)", "distance_to_the_next_conduction_band_of_its_spin_eV": 0.0, "distance_to_the_conduction_bottom_of_the_other_spin_eV": 0.14, "hole_mass_mₑ": "over 50", "hole_masses_by_direction_mₑ": {"along a": "over 50", "along b": "over 50", "normal to the ab plane": "over 50"}, "hole_density_of_states_mass_mₑ": 13, "effective_density_of_valence_states_at_300_K_per_cm3": 1.2e+21, "valence_top_at": "Γ", "distance_to_the_next_valence_band_of_its_spin_eV": 1.75, "distance_to_the_valence_top_of_the_other_spin_eV": 1.79}, "structure": {"cell": {"a": 7.766, "b": 13.306, "c": 8.828, "beta": 107.32}, "sites": [["Cs", "4g", 0, 0.1715, 0], ["Ac", "4h", 0, 0.3343, 0.5], ["Pa", "2c", 0, 0, 0.5], ["Se", "4i", 0.2434, 0, 0.3094], ["Se", "8j", 0.2204, 0.1566, 0.6903]], "relaxed_in": "r²SCAN+rVV10", "starting_structure": "a calculated one from the Alexandria database"}, "ground_state": {"method": "r²SCAN+rVV10", "program": "dft", "energy_above_hull_meV_per_atom": 43, "magnetic_order": "ferromagnetic", "kind_of_order_is_decided_in_this_method": false}, "notes_on_the_results": {"notes": ["Holes, whose edge lies at Γ: 110 mₑ along a, 160 along b and 2300 normal to the ab plane, with a harmonic mean of 190. Their density-of-states mass, that of one band with both spins which would hold as many carriers as all their valleys do, is 13.3 mₑ. At the edge's own wavevector, the next band of its spin lies 1.91 eV lower. Among the states within 0.1 eV of the edge, that vertical distance falls to about 1.75 eV. The other spin's edge lies about 1.79 eV lower.", "HSE06 puts the conduction bottom at zone-boundary point k = (0, 1, 0), so the electrons' masses may differ from these.", "HSE06 puts the valence top at zone-boundary point k = (0, 1, 0), so the holes' masses may differ from these.", "The gap of these bands, 0.94 eV, is well under HSE06's, 2.34, so their edges may be other states than the real ones, or have other shapes.", "The remaining notes are on the crystal's structure and ground state.", "The ground state's moments on protactinium are the spins alone, without the orbital moments that spin–orbit coupling brings. The real moments on protactinium, and their order, may be quite different, or they may vanish.", "The magnetic order is undecided, since the lowest states are too close to rank with confidence. The spins lie 7.7 Å or more apart and hardly couple, so they would be paramagnetic at all but the lowest temperatures."], "on_the_method": {"known_error": "We have no test on magnets or on bands as narrow as its electrons' and holes', whose masses depend strongly on the functional, and whose real carriers often hop as small polarons."}}, "run_times": {"this_property": ["r²SCAN+rVV10 single point with band energies, 6 runs (11 atoms, 100 k-points, spin-polarised): from 33 s (bands at 18 k-points) to 3.4 min (bands at 264 k-points) on 16 vCPUs, summing to 9.3 min.", "BoltzTraP2, band interpolation and Boltzmann transport (11 atoms, 10 bands, 568 irreducible k-points): 24 s on 4 vCPUs (AMD EPYC).", "Together these used 2.5 vCPU-hours."]}}